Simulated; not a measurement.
{"formula": "Pd4Cu2Au3", "space_group": "C2/m", "property": "Mössbauer parameters", "of": {"nucleus": "197Au"}, "method": {"name": "r²SCAN", "program": "dft", "known_error": "Those of linear gold(I) were 11 to 38% too small, and those of square-planar gold(III) up to 1.9 mm/s off, most of all where the measured one is near zero."}, "notes": ["Spin–orbit coupling is left out, which can move the gradients at and beside Au. In our tests it moved some heavy elements' by next to nothing, and Bi's in Bi₂Se₃ by over half.", "Where the asymmetry is near 1, the signs and Vzz's axis say little."], "structure": {"cell": {"a": 11.609, "b": 2.834, "c": 8.501, "beta": 104.05}, "sites": [["Pd", "4i", 0.0088, 0, 0.329], ["Pd", "4i", 0.3298, 0, 0.1109], ["Cu", "4i", 0.3334, 0, 0.7851], ["Au", "2a", 0, 0, 0], ["Au", "4i", 0.3307, 0, 0.433]], "relaxed_in": "r²SCAN", "starting_structure": "a calculated one from the Alexandria database"}, "values": {"sites": {"Au1": {"isomer_shift_mm_per_s": null, "quadrupole_splitting_mm_per_s": 0.72, "Vzz_1e21_V_per_m2": 5.93, "asymmetry": 0.98}, "Au2": {"isomer_shift_mm_per_s": null, "quadrupole_splitting_mm_per_s": 0.29, "Vzz_1e21_V_per_m2": 2.7, "asymmetry": 0.17, "Vzz_axis": "at 37° to its shortest bond (to Cu)"}}}, "ground_state": {"method": "r²SCAN", "program": "dft", "energy_above_hull_meV_per_atom": 35, "magnetic_order": "none"}, "notes_on_the_results": {"notes": ["The parameters are for atoms at rest. Velocities are for the γ ray of 77.3 keV. The splitting has the sign of eQVzz, for the ground level's tabulated quadrupole moment Q of +547 mb (Stone, IAEA, INDC(NDS)-0833, 2021). A site's number counts its element's sites in the structure's order.", "At Au1 the isomer shift comes out as +0.96 mm/s.", "At Au1 the asymmetry is so near 1 that the quadrupole splitting and Vzz have no sign.", "At Au2 the isomer shift comes out as +0.63 mm/s.", "By Löwdin's projections in the DFT code, Au1's d orbitals hold 9.74 electrons, and dxy + dx²−y² − (dxz + dyz)/2 − dz² is −0.01, with z along the axis of Vzz; Au2's d orbitals hold 9.74 electrons, and dxy + dx²−y² − (dxz + dyz)/2 − dz² is −0.01, with z along the axis of Vzz. These counts move charge from anions to cations, so they compare only between sites with like neighbours, and to about 0.03 electron. A positive imbalance makes Vzz more positive, but uneven p orbitals, which aren't counted, often outweigh it.", "The isomer shift is against a source in Pt, from the density at the nucleus by a straight line that is fitted to the measured shifts of 12 sites. It misses those by nearly a fifth of their range, so the shift isn't given as a value."]}, "run_times": {"this_property": ["r²SCAN single point with electric field gradients (9 atoms, 2,880 k-points): 56 s on 16 vCPUs (Intel Xeon).", "r²SCAN single point with electric field gradients on a coarser k-mesh as a check (9 atoms, 1,620 k-points): 42 s on 16 vCPUs (Intel Xeon).", "r²SCAN single point (9 atoms, 750 k-points): 22 s on 16 vCPUs (AMD EPYC).", "Together these used 32 vCPU-minutes."]}}